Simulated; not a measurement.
{"formula": "AgPt2S4", "space_group": "P2/m", "property": "refractive index and optical absorption", "method": {"name": "r²SCAN by independent particles, moved to HSE06's gap, without excitons, local fields, phonons or spin–orbit coupling", "program": "dft", "known_error": "In our tests on 54 crystals with direct gaps over 1.2 eV, it missed the refractive index measured below the gap by 3% on average, while Abbe numbers were about a quarter too high, and absorption near the edge was often only half the measured."}, "notes": ["If p, d or f levels of Pt form a band edge, spin–orbit coupling mixes them, which can brighten a weak or forbidden transition, though not one that parity forbids, and can shrink the spread between polarisations.", "The onsets share the error of HSE06's gap. In our tests on nine compounds of Pd, Pt or Ir without moments, none an oxide, fluoride or chloride, HSE06 missed the measured gap by 0.3 eV on average, either way.", "Coordinates of k are in the reciprocal axes of the conventional cell.", "The remaining notes are on the crystal's structure and ground state.", "r²SCAN puts Cu's and Ag's filled d levels too high, so such a compound's gap is typically 0.6 to 1.1 eV too narrow, and can close."], "structure": {"cell": {"a": 6.291, "b": 7.149, "c": 6.822, "beta": 117.3}, "sites": [["Ag", "2m", 0.2184, 0, 0.4045], ["Pt", "1b", 0, 0.5, 0], ["Pt", "1h", 0.5, 0.5, 0.5], ["Pt", "2j", 0.5, 0.2549, 0], ["S", "2m", 0.2537, 0, 0.7862], ["S", "2n", 0.229, 0.5, 0.7966], ["S", "4o", 0.3003, 0.2805, 0.2249]], "relaxed_in": "r²SCAN", "starting_structure": "a guess, made by putting other elements into another crystal's structure, and relaxing or resizing it with learned potentials"}, "values": {"refractive_index_at_long_wavelengths": 3.48, "electronic_permittivity": 12.1, "refractive_index_at_589_nm": 4.65, "refractive_index_at_589_nm_by_polarisation": {"along b": 4.32, "nearly perpendicular to the ab plane": 4.54, "at 5° from a": 5.08}, "birefringence_at_long_wavelengths": 0.227, "birefringence_at_589_nm": 0.762, "abbe_number": null, "onset_of_direct_absorption_at_1_per_μm_eV": 1.65, "onset_above_band_gap_eV": 0.58, "onset_of_direct_absorption_at_10_per_μm_eV": 1.94, "direct_absorption_at_589_nm_per_μm": 18, "efficiency_of_an_ideal_solar_cell_0.5_μm_thick_by_direct_absorption_percent": 16.8}, "ground_state": {"method": "r²SCAN", "program": "dft", "energy_above_hull_meV_per_atom": 0, "magnetic_order": "none"}, "notes_on_the_results": {"notes": ["Every transition is moved up by 0.66 eV, which makes the least direct gap 1.59 eV, as in HSE06. The band gap in HSE06 is 1.07 eV, and without phonons nothing is absorbed between the two.", "The transition across r²SCAN's least direct gap, at a point near k = (0.27, 0.5, 0.21), is weak: its Kane energy 2|p|²/m is 0.35 eV, as a mean over polarisations. The first transition at that point whose mean Kane energy is 1 eV or more lies 1.24 eV higher.", "Some polarisation reaches 1 per μm at 1.60 eV, and at 1.71 eV all of them do, a spread of 0.10 eV. The first polarisation lies at 10° from a and the last along b, 90° apart.", "Up to 9 eV, the mean ε₂, smoothed by 0.1 eV, has peaks of 17 at 3.2 eV and 6.5 at 7.9 eV.", "Light of 589 nm lies above the direct gap, so the index there is the real part of a complex one, which we haven't tested and which can change fast with the wavelength. The mean index doesn't rise from 656 nm to 486, where it is 4.52 and 4.21, so it has no Abbe number.", "Sunlight (AM1.5G) offers 45.0 mA/cm² above the band gap of 1.07 eV, of which a film 500 nm thick on a mirror, with no reflection at its front, absorbs 24.1 by direct transitions. With only the radiative loss of a perfect absorber with that gap, a film's efficiency would be 16.8%. With so indirect a gap a real film also absorbs with a phonon's help, as silicon does, and could be far more efficient.", "Spin–orbit coupling, which is left out, widens the band gap by 0.05 eV, but hardly changes the least direct one."]}, "run_times": {"this_property": ["HSE06 single point with band energies (14 atoms, 72 k-points, bands at 8 k-points): 57 s on 16 vCPUs (AMD EPYC).", "r²SCAN single point with independent-particle optics, 2 runs (14 atoms, 120 k-points): 42 s (1 k-point for the optics, 40 empty bands) and 8.8 min (74 empty bands, k·p interpolation between the k-points) on 4 vCPUs (AMD EPYC).", "Together these used 53 vCPU-minutes."]}}